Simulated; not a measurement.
{"formula": "Pt2Ga13", "space_group": "P-1", "property": "relaxed structure and formation energy", "method": {"name": "r²SCAN", "program": "dft", "known_error": "On alloys and other crystals with few anions or none in our tests, it missed measured formation enthalpies by 0.05 eV per atom and volumes by 1.5% on average. Its competing phases and elements may have used any of our builds. Put on one zero, their energies agreed within 0.13 meV per atom in nine of ten, but about one magnetic run in fifty ended in another state."}, "notes": ["A learned potential took the relaxation's first steps, and DFT finished it. No distortion of lower symmetry was looked for, except any that an order of spins or orbitals brings, so the crystal may be unstable against one.", "The values with spin–orbit coupling rest on a further run, with no atom moved. All the others leave it out.", "The hull is built from a list of measured and predicted phases of these elements, in the same method. Most of those were relaxed by a learned potential and then loosely by DFT, which in a few left the potential's cell as it was.", "In our tests the cohesive energies of 22 transition metals missed by 0.4 eV per atom on average, and a compound carries its elements' errors in proportion.", "The states at the Fermi level are averaged over about 0.1 eV.", "A label such as Ga1 counts that element's sites, in the structure's order.", "The formation energy is relative to fcc Pt and α-Ga.", "Our list of phases has no other structure of this formula, so none was compared."], "structure": {"cell": {"a": 5.724, "b": 6.484, "c": 7.766, "alpha": 74.46, "beta": 77.78, "gamma": 87.97}, "sites": [["Pt", "2i", 0.2003, 0.0659, 0.6804], ["Ga", "1a", 0, 0, 0], ["Ga", "2i", 0.0932, 0.1983, 0.359], ["Ga", "2i", 0.1016, 0.6361, 0.3387], ["Ga", "2i", 0.2194, 0.484, 0.0403], ["Ga", "2i", 0.4261, 0.3667, 0.7386], ["Ga", "2i", 0.4354, 0.7658, 0.5792], ["Ga", "2i", 0.4738, 0.8624, 0.9085]], "relaxed_in": "r²SCAN", "before_relaxation": {"source": "a calculated one from the Alexandria database", "space_group": "P-1", "cell": {"a": 5.661, "b": 6.615, "c": 7.917, "alpha": 74.59, "beta": 78.73, "gamma": 88.37}, "sites": [["Pt", "2i", 0.2035, 0.0667, 0.6802], ["Ga", "1a", 0, 0, 0], ["Ga", "2i", 0.1007, 0.1965, 0.3555], ["Ga", "2i", 0.1062, 0.6394, 0.3444], ["Ga", "2i", 0.2236, 0.5019, 0.0427], ["Ga", "2i", 0.4105, 0.3731, 0.7473], ["Ga", "2i", 0.4239, 0.7646, 0.5713], ["Ga", "2i", 0.4942, 0.8772, 0.8943]]}}, "values": {"formation_energy_eV_per_atom": -0.175, "energy_above_hull_meV_per_atom": 83, "cohesive_energy_eV_per_atom": 3.39, "band_gap_eV": 0.0, "states_at_fermi_level_per_eV_per_atom": 0.3, "unenhanced_sommerfeld_coefficient_mJ_per_K2_per_mol_of_atoms": 0.7, "density_g_per_cm3": 7.93, "volume_Å3_per_atom": 18.09, "magnetic_order": "none", "formation_energy_with_spin_orbit_eV_per_atom": -0.171, "band_gap_with_spin_orbit_eV": 0.0, "states_at_fermi_level_with_spin_orbit_per_eV_per_atom": 0.3, "dimensions_of_bonding": 3, "is_polar": false, "nearest_neighbours_Å": {"Pt–Ga": 2.43, "Ga–Ga": 2.55}, "neighbours": {"Pt": "8 Ga at 2.43 to 2.67 Å", "Ga1": "2 Pt at 2.43 Å (180° apart) and 4 Ga (2 at 2.83 and 2 at 3.17 Å)", "Ga2 and Ga6": "2 Pt at 2.53 to 2.61 Å and 7 Ga at 2.55 to 3.21 Å", "Ga3 and Ga5": "1 Pt at 2.54 to 2.56 Å and 8 Ga at 2.55 to 3.24 Å", "Ga4": "7 Ga (6 at 2.64 to 2.80 and 1 at 3.14 Å)", "Ga7": "8 Ga at 2.62 to 3.21 Å and 1 Pt at 2.67 Å"}, "lowest_mixture_of_other_formulas": [{"formula": "PtGa5", "space_group": "P2_1/m", "share_of_atoms": 0.8, "formation_energy_eV_per_atom": -0.323, "structure_is_from": "the Materials Project"}, {"formula": "Ga", "share_of_atoms": 0.2}], "energy_above_that_mixture_meV_per_atom": 83}, "notes_on_the_results": {"notes": ["No moments survive from a start with parallel spins."]}, "run_times": {"relaxation_and_ground_state": ["The learned potential PET-MAD, first guess at the structure, which DFT may not use (15 atoms): 11 s on 4 vCPUs (Intel Xeon).", "r²SCAN single point (15 atoms, 36 k-points, spin-polarised): 34 s on 4 vCPUs (Intel Xeon).", "r²SCAN single point, 3 runs (15 atoms): from 13 s (120 k-points, light settings) to 39 s (384 k-points) on 16 vCPUs (Intel Xeon), summing to 76 s.", "r²SCAN relaxation, 2 runs (15 atoms): 2.1 min (168 k-points, 12 steps) and 4.2 min (384 k-points, 14 steps) on 16 vCPUs (Intel Xeon).", "r²SCAN single point with band energies (15 atoms, 168 k-points, bands at 434 k-points): 48 s on 16 vCPUs (Intel Xeon).", "r²SCAN single point with density of states (15 atoms, 75 k-points, 600-point k-mesh for the density of states): 19 s on 16 vCPUs (Intel Xeon).", "r²SCAN+SOC single point with density of states (15 atoms, 75 k-points, 600-point k-mesh for the density of states): 69 s on 16 vCPUs (Intel Xeon).", "Together these used 2.7 vCPU-hours."]}}